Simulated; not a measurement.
{"formula": "Bi4O5F2", "space_group": "P-1", "property": "refractive index and optical absorption", "method": {"name": "r²SCAN by independent particles, moved to HSE06's gap, without excitons, local fields, phonons or spin–orbit coupling", "program": "dft", "known_error": "In our tests on 54 crystals with direct gaps over 1.2 eV, it missed the refractive index measured below the gap by 3% on average, while Abbe numbers were about a quarter too high, and absorption near the edge was often only half the measured."}, "notes": ["If p, d or f levels of Bi form a band edge, spin–orbit coupling mixes them, which can shrink the spread between polarisations.", "The onsets share the error of HSE06's gap. In our tests on 56 compounds of Tl, Pb or Bi, HSE06 without spin–orbit coupling missed the measured gap by 0.5 eV on average, and was usually too wide.", "Coordinates of k are in the reciprocal axes of the conventional cell.", "The remaining notes are on the crystal's structure and ground state.", "With spin–orbit coupling a gap in r²SCAN is usually too narrow, so it needn't be nearer the real one than the gap without."], "caution": "Some of these results are doubtful; see the notes after them.", "structure": {"cell": {"a": 5.459, "b": 5.768, "c": 7.121, "alpha": 109.94, "beta": 104.94, "gamma": 100.95}, "sites": [["Bi", "2i", 0.0893, 0.8445, 0.2367], ["Bi", "2i", 0.4618, 0.5796, 0.7796], ["O", "1a", 0, 0, 0], ["O", "2i", 0.2386, 0.191, 0.6328], ["O", "2i", 0.2495, 0.5142, 0.0063], ["F", "2i", 0.2629, 0.5419, 0.4017]], "relaxed_in": "r²SCAN", "starting_structure": "a calculated one from the Alexandria database"}, "values": {"refractive_index_at_long_wavelengths": 2.15, "electronic_permittivity": 4.61, "refractive_index_at_589_nm": 2.23, "refractive_index_at_589_nm_by_polarisation": {"at 34° from a": 2.13, "at 62° from c": 2.25, "at 28° from c": 2.31}, "birefringence_at_long_wavelengths": 0.168, "birefringence_at_589_nm": 0.183, "abbe_number": 19, "onset_of_direct_absorption_at_1_per_μm_eV": 3.81, "onset_above_band_gap_eV": 0.31, "onset_of_direct_absorption_at_10_per_μm_eV": 4.24, "direct_absorption_at_589_nm_per_μm": 0, "efficiency_of_an_ideal_solar_cell_0.5_μm_thick_by_direct_absorption_percent": 0.2}, "ground_state": {"method": "r²SCAN", "program": "dft", "energy_above_hull_meV_per_atom": 95, "magnetic_order": "none"}, "notes_on_the_results": {"notes": ["Every transition is moved up by 0.65 eV, which makes the least direct gap 3.80 eV, as in HSE06. The band gap in HSE06 is 3.50 eV, and without phonons nothing is absorbed between the two.", "The transition across r²SCAN's least direct gap, at a point near k = (−0.44, 0.48, 0.13), is allowed: its Kane energy 2|p|²/m is 1.07 eV, as a mean over polarisations.", "Some polarisation reaches 1 per μm at 3.80 eV, and at 4.11 eV all of them do, a spread of 0.31 eV. The first polarisation lies at 29° from a and the last at 40° from c, 85° apart.", "Up to 11 eV, the mean ε₂, smoothed by 0.1 eV, has peaks of 5.9 at 5.6 eV and 6.1 at 7.7 eV.", "Spin–orbit coupling, which is left out, narrows the least direct gap by 0.50 eV, and may move the onsets by as much. A solar cell's efficiency could be far from this one.", "The remaining notes are on the crystal's structure and ground state.", "Another structure of this formula, one from the Materials Project in space group P2_1, lies 73 meV per atom below the crystal.", "Without spin–orbit coupling, a wide gap in r²SCAN of an oxide of Bi is typically within about 10% of the measured edge of absorption."]}, "run_times": {"this_property": ["HSE06 single point with band energies (11 atoms, 48 k-points, bands at 5 k-points): 19 s on 16 vCPUs (Intel Xeon).", "r²SCAN single point with independent-particle optics (11 atoms, 100 k-points, 92 bands, k·p interpolation between the k-points): 91 s on 4 vCPUs (Intel Xeon).", "r²SCAN single point with independent-particle optics (11 atoms, 100 k-points, 1 k-point for the optics, 20 empty bands): 36 s on 4 vCPUs (Intel Xeon).", "Together these used 14 vCPU-minutes."]}}